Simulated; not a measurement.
{"formula": "Y2MnInC", "space_group": "P4/mmm", "property": "Bader charges", "method": {"name": "r²SCAN, with Bader's analysis of the density", "program": "our DFT code", "known_error": "In our tests on over 100 crystals, our DFT code's and VASP's mean charges of an element differed by 0.01 e in the median, and by about 0.3 e at most, in perchlorates, where our DFT code's match a calculation with all the electrons."}, "notes": ["A Bader charge is not an oxidation state: in a salt it's usually smaller, and in an alloy it also counts how the atoms share the space.", "Our own script averages the atoms' charges, and gives any maximum of the density on a bond between two like atoms of a non-metal or metalloid to those atoms.", "Electrons between the atoms, as in an electride, count as an atom's unless the density has a maximum there.", "The remaining notes are on the crystal's structure and ground state.", "r²SCAN can give a metal moments that are too large, or that the real one lacks, and can choose the wrong order."], "values": {"mean_charges_e": {"Y": 1.63, "Mn": 0.41, "In": -1.61, "C": -2.06}, "mean_basin_volumes_Å3": {"Y": 16.1, "Mn": 17.1, "In": 35.4, "C": 16.4}}, "structure": {"cell": {"a": 5, "c": 4.038}, "sites": [["Y", "2e", 0, 0.5, 0.5], ["Mn", "1a", 0, 0, 0], ["In", "1c", 0.5, 0.5, 0], ["C", "1b", 0, 0, 0.5]], "relaxed_in": "r²SCAN", "starting_structure": "a calculated one from the Alexandria database"}, "ground_state": {"method": "r²SCAN", "program": "our DFT code", "energy_above_hull_meV_per_atom": 0, "magnetic_order": "antiferromagnetic"}, "run_times": {"this_property": ["Our DFT code, r²SCAN single point with Bader charges (10 atoms, 432 k-points, spin-polarised): 17 s on 16 vCPUs (Intel Xeon)."]}}